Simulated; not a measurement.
{"property": "adsorption energy", "adsorbate": "HNMe2", "adsorbate_name": "dimethylamine", "adsorbate_formula": "C2H7N", "surface": "bare Pd(111)", "series": ["Adsorption of HNMe2 on the close-packed faces of bare metals, changing the metal"], "definition": "The energy of the slab with one adsorbate, less those of the relaxed clean slab and the free adsorbate, so that a negative one means binding. It has no zero-point, thermal or spin–orbit term.", "method": "Plane-wave PAW DFT, with a dipole correction and Gaussian smearing of 0.2 eV, extrapolated to none. r²SCAN+rVV10 relaxed the slabs at a cutoff of 570 eV with a shifted 2×2 mesh, and their energies are single points with a shifted 3×3 mesh. rev-vdW-DF2 and vdW-DF2 each relaxed the lowest structure and its references again, with no search of its own (so a looser form may be lower in it) and with the slab scaled to its own lattice, at 510 eV (570 for vdW-DF2). The free adsorbate is in a box, at Γ with 0.01 eV of smearing, relaxed from a conformer that the learned potential OrbMol chose. The DFT code's cutoffs are the middle of a smooth edge, and its single points have its search for lower electronic states. The slab's runs have no spin, though r²SCAN+rVV10 would lower the clean one's free energy at this smearing by 0.43 eV by making it magnetic, which is probably an artefact.", "slab": "The slab was cut from the bulk crystal, with 4 atomic layers. The lowest 2 are held at the bulk's places. Its cell has 64 Pd, and one adsorbate on one side, which is 0.95 per nm².", "search": "The learned potential PET-MAD with D3 and another learned potential proposed poses from 240 starts and 48 further moves. DFT took a few steps in 4 trials, and went on to relax 3. The search was for the whole molecule, and didn't look for its reactions, whose products may lie much lower. Starts were put in contact, so a barrier may lie between the gas and a structure here.", "known_errors": "Against 16 measured energies of NH₃ and small organic molecules on Cu, Ag, Au and Pt, r²SCAN+rVV10 failed our check. It missed them by 0.22 eV on average (31% of their mean), always binding too strongly, and changes between like cases by 0.22 eV (42%). The other methods' errors in the energies were 11% in rev-vdW-DF2, 34% in vdW-DF2 and 55% in RPBE (4 cases). Against the RPA on its own structures, on Cu, Ru, Mo and TiN, r²SCAN+rVV10 bound molecules more strongly by 0.42 eV on average (44%, in 38 cases), and atoms and radicals by 0.45 eV (12%, in 17). rev-vdW-DF2 did so by 21% and 13%. In 70 random cases, two searches that were at least as thorough as this one differed by over 0.05 eV in five (by up to 1.2 eV, or about 50%), and in a sixth only one of them found a minimum with the molecule whole. So a lower structure is missed in a few per cent or more. In 25 cases, 1.3 to 2 times the area moved the energy by 0.02 eV on average (1%), and 0.19 at most. On ten metallic faces two more held layers moved CO's and O's energies by 0.06 eV on average (2%), and by 0.13 at most.", "adsorption_energy_eV": {"r²SCAN+rVV10": -1.46, "rev-vdW-DF2": -1.27, "vdW-DF2": -0.99}, "agreement": "The 3 functionals agree on the sign. They span 0.47 eV, or 32% of r²SCAN+rVV10's value.", "log10_of_the_desorption_rate_per_s": {"about": "Only an estimate, which takes the binding energy for the barrier. Its prefactor of 1e16 per second is assumed, and could be off by two or three powers of ten. Each 0.1 eV of error in the energy is about another, and r²SCAN+rVV10 mostly binds too strongly, so the true rate is probably higher, and may lie outside the range. A reaction may come first.", "150 °C": {"r²SCAN+rVV10": -1, "range_over_the_functionals": [-1, 4]}, "300 °C": {"r²SCAN+rVV10": 3, "range_over_the_functionals": [3, 7]}}, "in_r²SCAN+rVV10": {"geometry": {"about": "A bond here is a distance within 0.4 Å of the sum of two covalent radii, or 0.3 Å with H.", "binding": "Its N is bonded to 1 Pd of the surface.", "bonds_to_the_surface": {"adsorbate N (which had bonds to 2 C and 1 H) to surface Pd": {"ang": [2.14], "bond_index_ICOBI": [0.32]}}, "height_of_its_lowest_N_over_the_outermost_Pd_ang": 2.24, "its_most_changed_bonds_free_and_adsorbed_ang": {"C–N": [[1.452, 1.473], [1.452, 1.472]]}, "angles_free_and_adsorbed_deg": {"at its bonded N": [[109.4, 109.4, 112.1], [108.6, 108.6, 111.3]]}, "largest_move_in_the_slab_but_for_H_ang": {"Pd": 0.1}, "shortest_distance_to_its_periodic_images_ang": 6.82}, "parts_of_the_energy_eV": {"straining_the_slab": 0.03, "straining_the_adsorbate": 0.03, "joining_the_two_in_those_shapes": -1.52}, "rVV10's_term_within_the_whole_eV": -0.38, "bader_charges_e": {"net_on_the_adsorbate's_atoms": 0.19, "at_its_closest_bonds_before_and_after": {"adsorbate N (which had bonds to 2 C and 1 H)": [-1.03, -1.0], "surface Pd": [-0.03, 0.13]}}, "dipole_of_the_free_adsorbate_debye": 0.97, "work_function_clean_and_covered_eV": [5.33, 4.23], "d_band_centre_of_the_clean_site_from_the_fermi_level_eV": {"Pd": -1.82}, "other_relaxed_structures": [{"binding": "2 of its H are each bonded to 1 Pd of the surface.", "closest_bonds": ["adsorbate H (which had bonds to 1 C) to surface Pd, 1.99 Å", "adsorbate H (which had bonds to 1 C) to surface Pd, 1.99 Å"], "energy_from_the_same_zero_eV": -0.84}], "structure": {"about": "In Å, from the slab's nearest atom, with z along the outward normal.", "cell_ang": [[11.004, 0.0, 0.0], [-5.502, 9.529, 0.0], [0.0, 0.0, 28.0]], "adsorbate": ["C 0.92 0.90 2.77", "N -0.11 0.06 2.14", "C -0.18 -1.27 2.77", "H 0.88 1.90 2.34", "H 0.77 0.95 3.86", "H 1.90 0.47 2.56", "H -1.02 0.51 2.25", "H -1.02 -1.83 2.34", "H -0.31 -1.18 3.85", "H 0.75 -1.81 2.56"], "nearest_atoms_of_the_slab": ["Pd 0.00 0.00 0.00", "Pd -1.39 -2.40 -0.12", "Pd 1.38 2.40 -0.12", "Pd 1.39 -2.40 -0.11", "Pd 2.77 0.00 -0.11", "Pd -2.77 0.00 -0.11", "Pd -1.39 2.40 -0.11", "Pd 0.00 4.77 -0.10", "Pd 0.00 -4.77 -0.10", "Pd 4.13 2.38 -0.10"]}}, "as_the_other_functionals_relaxed_it": {"rev-vdW-DF2": {"lattice_longer_by_percent": 0.6, "bond_from_its_N_to_Pd_ang": 2.17}, "vdW-DF2": {"lattice_longer_by_percent": 5.1, "bond_from_its_N_to_Pd_ang": 2.28}}, "orbital_levels_from_the_vacuum_eV": {"about": "An empty level within 1.2 eV of the vacuum is left out.", "r²SCAN+rVV10": {"free_adsorbate": {"highest_filled": -5.28}}}, "runs_below": "They are those on the slab with its adsorbate, and any that ran out of memory. The references' had like inputs, and are left out with their warnings. The first steps were stopped after six on purpose, which the DFT code can call a failure.", "run_times": ["relaxations with a learned potential, and not DFT (74 atoms): 14 s on one shared H100.", "search for poses with the learned potential PET-MAD-S 1.6.0 and D3 (74 atoms): 481 s on 16 vCPUs (Intel Xeon).", "r²SCAN+rVV10 first steps from several poses in the DFT code (74 atoms): 844 s on 8 vCPUs (AMD EPYC).", "r²SCAN+rVV10 relaxation, 2 runs (74 atoms): 80 to 447 s each on 8 vCPUs (AMD EPYC).", "r²SCAN+rVV10 single point, 2 runs (74 atoms): 316 to 593 s each on 8 vCPUs (AMD EPYC).", "rev-vdW-DF2 relaxation (74 atoms): 200 s on 8 vCPUs (AMD EPYC).", "rev-vdW-DF2 single point (74 atoms): 121 s on 8 vCPUs (AMD EPYC).", "vdW-DF2 relaxation (74 atoms): 313 s on 8 vCPUs (AMD EPYC).", "vdW-DF2 single point (74 atoms): 66 s on 16 vCPUs (AMD EPYC)."]}